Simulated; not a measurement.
{"formula": "BaSr3Ca2", "space_group": "Cmcm", "property": "orbital make-up of the electronic states", "method": {"name": "r²SCAN, with Löwdin's projections of the states", "program": "our DFT code", "known_error": "In our tests on 61 crystals, our DFT code and VASP agreed within 0.05 eV on a centre and 1 point on a share nine times in ten, but another choice of orbitals often changes a share by 10 to 60% of itself, and typically moves a centre by 0.1 eV, or by 0.3 for an early metal's d and 0.7 for a metal's p."}, "notes": ["Our DFT code projects the states on free atoms' orbitals, made orthogonal by Löwdin's method, and our own script averages over energy, so counts and shares are approximate.", "A shell's centre is the mean energy of the middle 80% of its filled states, over all its element's atoms, and its marks are the means around their 10% and 90% points. Its count includes its share of the bonds, so a formally empty shell has one too.", "Energies are from the Fermi level, and states are counted down to −17 eV. A shell may have gaps between its marks, so its centre is a mean and needn't be a level. Weight in a distant band can pull a mark far out, and the centre too.", "These states are calculated without spin–orbit coupling, which would split Ba 5p."], "caution": "The crystal's structure or ground state is in some doubt; see the notes after the results.", "values": {"filled_shells": {"Ba 5p": {"electrons_per_atom": 6.0, "centre_eV": -14.61, "lower_mark_eV": -14.7, "upper_mark_eV": -14.5}}, "shares_at_the_fermi_level_percent": null}, "structure": {"cell": {"a": 20.933, "b": 7.472, "c": 8.167}, "sites": [["Ba", "4c", 0, 0.2331, 0.25], ["Sr", "4c", 0, 0.7341, 0.25], ["Sr", "8g", 0.1832, 0.9922, 0.25], ["Ca", "8e", 0.3516, 0, 0]], "relaxed_in": "r²SCAN", "starting_structure": "a calculated one from the Alexandria database"}, "ground_state": {"method": "r²SCAN", "program": "our DFT code", "energy_above_hull_meV_per_atom": 78, "magnetic_order": "ferromagnetic", "kind_of_order_is_decided_in_this_method": false}, "notes_on_the_results": {"notes": ["A run for this analysis departs from the ground state's: a moment differs by 2.61 μB. So one of the two isn't converged, or they are in different states. For that reason its figures, which follow, don't count as the crystal's values. States at the Fermi level, per eV and per atom of each element: Ba 5d 0.765, Sr 4d 0.460 and Ca 3d 0.363. So the states there are 21% Ba 5d, 37% Sr 4d, 20% Ca 3d and 23% in other orbitals. The d shells of Ba, Sr and Ca are wide enough to take in part of their neighbours' states, so their shares can be too high. All the states, of both spins, per eV and atom: 0.619 at the Fermi level. Below it they average 0.771 over 0.3 eV and 0.867 over 1.5 eV, and above it 0.970 and 1.635. Within 1.5 eV of the Fermi level, and averaged over about 0.1 eV, that density is highest (2.18) at +1.40 eV. It is lowest (0.62) at −0.05 eV.", "The remaining notes are on the crystal's structure and ground state.", "Another structure of this formula, one from Alexandria in space group P4/mmm, lies 35 meV per atom below the crystal.", "DFT often gives a metal weak moments that the real one lacks, so this one's may not be real.", "In its magnetic order, a distortion shifts atoms by up to 0.01 Å, which is averaged out in the structure that is given."]}, "run_times": {"this_property": ["Our DFT code, r²SCAN single point with density of states, 5 runs (12 atoms, 800-point k-mesh for the density of states, spin-polarised): from 15 min to 36 min (both of those: 5×5×5 k-mesh) on 16 vCPUs, summing to 1.8 h.", "Our DFT code, r²SCAN single point with density of states, 2 runs (12 atoms, 448 k-points, 800-point k-mesh for the density of states, spin-polarised): 22 to 39 min each on 32 vCPUs (Intel Xeon).", "Our DFT code, r²SCAN single point with density of states, with its SCF unconverged (12 atoms, 448 k-points, 800-point k-mesh for the density of states, spin-polarised): 25 min on 16 vCPUs (Intel Xeon).", "Together these used 68 vCPU-hours.", "Of these, the runs added for the analysis of the shells (methods run: r²SCAN) used 37 vCPU-hours.", "Of these, the runs added for the analysis of the Fermi level (methods run: r²SCAN) used 32 vCPU-hours.", "A calculation may also rest on runs that weren't added for it."]}}